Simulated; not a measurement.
{"formula": "TiNbMoAl", "space_group": "F-43m", "property": "optical response and colour of a metal", "method": {"name": "r²SCAN", "program": "our DFT code", "known_error": "In our tests on 21 metals, its reflectance near 633 nm missed the measured one by 4 percentage points in the median, but by 19 to 28 in copper, TiN and AuAl₂, and in an earlier test by 38 in VN."}, "notes": ["The spectrum is that of independent particles, without local fields or spin–orbit coupling. The free electrons' damping isn't calculated, but taken as 0.1 eV. The transitions between bands are smeared by 0.1 eV, and their lifetimes, which would smooth peaks and dips, are left out.", "A reflectance is a flat surface's at normal incidence, and the colour is that of its mirror reflection in daylight. They and ε are means over polarisations. The film is free-standing and has that mean ε, and the sunlight is AM1.5G. The sphere is far smaller than the wavelength, and a value for a range is a mean over photon energy. The dip is the lowest clear local minimum from 390 to 750 nm, and its place is only rough."], "caution": "Some of these results are doubtful; see the notes after them.", "values": {"unscreened_plasma_energy_of_free_electrons_eV": null, "lowest_plasmon_eV": null, "interband_onset_eV": null, "reflectance_percent": {"450 nm": 55, "550 nm": 54, "633 nm": 53, "650 nm": 54}, "permittivity_at_633_nm": {"ε1": 3.9, "ε2": 23}, "dip_in_reflectance": {"wavelength_nm": 600, "reflectance_percent": 52}, "interband_ε2": {"0.5 eV": 78, "0.75 eV": 51, "1 eV": 59, "1.25 eV": 55, "1.5 eV": 34, "2 eV": 22, "3 eV": 25, "5 eV": 10}, "colour_CIELAB": {"L*": 78, "a*": 0, "b*": -2, "C*": 2}, "sunlight_absorbed_by_an_opaque_piece_percent": 40, "daylight_through_a_10_nm_film_percent": 18, "absorption_of_a_small_sphere_in_water_um2_per_um3": {"400 to 700 nm": 9.8, "700 to 1350 nm": 3.8}, "mean_interband_ε2_from_800_to_2500_nm": 55}, "structure": {"cell": {"a": 6.395}, "sites": [["Ti", "4a", 0, 0, 0], ["Nb", "4b", 0.5, 0.5, 0.5], ["Mo", "4c", 0.25, 0.25, 0.25], ["Al", "4d", 0.75, 0.75, 0.75]], "relaxed_in": "r²SCAN", "starting_structure": "a calculated one from the Alexandria database"}, "ground_state": {"method": "r²SCAN", "program": "our DFT code", "energy_above_hull_meV_per_atom": 47, "magnetic_order": "none"}, "repeats": [{"of": "a metal's optical spectrum", "report": ["Where the record gives no value, any figure that this repeat has for it isn't a value either.", "Optical spectrum by independent particles, in VASP with r²SCAN, on the structure that r²SCAN relaxed in our DFT code, without local fields or spin–orbit coupling. It takes from our DFT code what the highest bands add to ε₁. The free electrons' damping isn't calculated, but taken as 0.1 eV. VASP smears the transitions by 0.13 eV, against 0.1 in our DFT code, so more of the lowest ones' absorption can show at 0.5 eV.", "The free electrons' plasma energy is 1.60 eV. The mean ε₁ first rises through zero at 1.68 eV, but with an ε₂ of 25 that is too damped to count as a plasmon. The lowest zero that is sharp, or has little loss, is the plasmon at 17.69 eV.", "The transitions between bands give a mean ε₂ of 75 at 0.5 eV, 59 at 1 eV, 23 at 2 eV, 24 at 3 eV and 10 at 5 eV. It is already over 1 at 0.3 eV, the lowest energy that is looked at, so no onset is given. A clear window, in which it stays under 1 just above the plasmon, is looked for only where the plasmon lies under 5 eV.", "At 633 nm (1.96 eV) the mean ε is 4.6 + 23i, which carries no surface plasmon at this wavelength, so that the quality −ε₁/ε₂ counts as 0, and a flat surface reflects 53%, as a mean over polarisations.", "It reflects 55% at 450 nm, 53% at 550 nm and 54% at 650 nm, with a dip to 52% at 602 nm. In daylight that is a lightness L* of 78, with a* = 0 (red is positive and green negative) and b* = −1 (yellow is positive and blue negative), for a chroma of 2.", "An opaque piece absorbs 40% of sunlight (AM1.5G), and a free film 10 nm thick would pass 18% of daylight.", "A sphere of it in water, far smaller than the wavelength, has a cross-section for absorption, in μm² for each μm³, of 9.8 from 400 to 700 nm and 3.7 from 700 to 1350 nm, as means over photon energy. It has no strong, clear peak between 0.5 and 5 eV, but rises to 51 by 5 eV. The sphere's plasmon needs ε₁ near −3.5 and a small ε₂.", "From 800 to 2500 nm the transitions between bands give a mean ε₂ of 54. Within that range their ε₂ is 75 at 0.5 eV, 53 at 0.75 eV, 59 at 1 eV, 54 at 1.25 eV and 34 at 1.5 eV.", "These values are from the mean of the spectra on several k-meshes, whose plasma energies are 1.6, 1.6 and 1.6 eV."]}], "notes_on_the_results": {"notes": ["In this method it is a semimetal, whose few free carriers depend on how the Fermi level is smeared. Their plasma energy comes out about 1.4 eV, which is too rough to count as a value, and the plasmon gets none either.", "Up to 8 eV, the mean ε₂ of the transitions between bands has a local peak of 7.0 at 6.5 eV. It is already over 1 at 0.3 eV, the lowest energy that is looked at, so no onset is given.", "The absorption of a small sphere of it in water has no strong, clear peak between 0.5 and 5 eV, but rises to 50 μm² per μm³ by 5 eV. The sphere's plasmon needs ε₁ near −3.5 and a small ε₂."]}, "run_times": {"this_property": ["Our DFT code, r²SCAN single point with independent-particle optics (4 atoms, 1,024 k-points, 58 bands, k·p interpolation between the k-points): 17 s on 4 vCPUs (Intel Xeon)."]}}